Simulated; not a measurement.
{"material": "amorphous Sn₆₆Ga₂₃Zr₁₁ oxide", "family": "amorphous oxide semiconductors", "design": {"base": "Sn", "second": "Ga", "second_percent": 23, "third": "Zr", "third_percent": 11, "fourth": null, "fourth_percent": 0}, "nominal_atomic_percent": {"Ga": 7.97, "O": 65.34, "Sn": 22.88, "Zr": 3.81}, "method": "One cell of this glass, which learned potentials quenched from the melt and DFT then relaxed. One cell's values scatter about the glass's. Springs kept the hot anions from pairing. So fast a quench leaves more disorder than a real glass has, and the composition may really crystallise or unmix. VASP then calculated the cells in r²SCAN+rVV10 at one k-point, without spin. A cell counts as relaxed if no force is over 0.15 eV/Å. A learned potential proposes how the ions follow a strain or a field, and directions in which it slides are pinned. That can leave one cell's modulus a fifth too high. The moduli are Voigt's averages, an upper bound. Neighbours are counted within 1.32 times the cation's usual distance to its three nearest anions, and their means are over the cations. The mean bond length averages each kind of bond's median. The formation energy is from the elements' crystals and molecules, whose runs had their own cutoff and k-meshes, with no correction. The electrons' responses are plain r²SCAN's. ε∞ is from our DFT code, by perturbation theory on a 3×3×3 mesh, with the cells as VASP had relaxed them. The ions' part of κ is VASP's, with Born charges from a finite field at one k-point. The spectrum is VASP's, of independent electrons on a 3×3×3 mesh, with the empty bands raised by HSE06's shift. Tauc's line is fitted where α is 30,000 to 200,000 per cm, and no gap is given where it ends well below the cells' lowest transitions. The index is at 633 nm, from our DFT code's ε∞, with that spectrum's dispersion.", "check_against_measurements": {"summary": "Against measurements on dense films and bulk glasses of oxides and oxynitrides, this method's mean error, and its root-mean-square error in a change, were: density 1% low and 5% (45 cases); Young's modulus 18% low and 21% (29 cases); index 1% high and 3% (34 cases); dielectric constant κ 3% low and 37% (76 cases); Tauc gap 13% low and 23% (31 cases, and 1 with no value). Over amorphous materials of all sorts, they were 1% high and 2% for 50 bond lengths, and 1% high and 13% for 53 coordination numbers. No formation energy or thermal conductivity was compared. Those cases had ε∞ from VASP's finite field at one k-point, so the index and κ with our DFT code's ε∞ haven't been compared with measurements.", "properties": {"density": {"bar": "met", "least_change_taken_as_resolved": "12%"}, "Young's modulus": {"bar": "missed, with an error in a change of 21% (23% among films), against a bar of 11% and 64% for predicting no change", "least_change_taken_as_resolved": "26%"}, "refractive index": {"bar": "missed, with an error in a change of 4.1% among films, against a bar of 3.5% and 19% for predicting no change", "least_change_taken_as_resolved": "7%"}, "dielectric constant κ": {"bar": "missed, with an error in a change of 37% (45% among films), against a bar of 15% and 90% for predicting no change", "least_change_taken_as_resolved": "57%"}, "mean bond length": {"bar": "missed, with an error in a change of 2.7% among films, against a bar of 2% and 22% for predicting no change", "least_change_taken_as_resolved": "4%"}, "mean coordination number": {"bar": "missed, with an error in a change of 13% (15% among films), against a bar of 10% and 69% for predicting no change", "least_change_taken_as_resolved": "17%"}}}, "atoms_in_the_cell": {"Ga": 8, "O": 66, "Sn": 23, "Zr": 4}, "density_g_per_cm3": 6.228, "youngs_modulus_gpa": 132.832, "mean_coordination": 5.6, "mean_bond_length_angstrom": 2.039, "formation_energy_ev_per_atom": -2.03, "static_dielectric_constant": 14.298, "refractive_index": 2.091, "bulk_modulus_gpa": 129.751, "shear_modulus_gpa": 49.96, "electronic_dielectric_constant": 4.203, "hse06_gap_between_levels_at_gamma_ev": 2.715, "failures": [], "structure_from_the_learned_potential": {"cubic_cell_side_angstrom": 10.799, "positions_angstrom": {"Ga": [[8.58, 6.681, 8.622], [5.329, 0.943, 6.939], [8.052, 7.952, 2.524], [8.436, 7.24, 5.812], [0.941, 0.557, 7.781], [9.959, 9.393, 8.919], [6.322, 10.254, 1.607], [5.888, 7.522, 10.725]], "O": [[10.204, 2.695, 10.509], [1.033, 6.383, 2.336], [8.427, 0.736, 5.284], [1.339, 2.833, 2.708], [0.061, 10.581, 3.669], [5.096, 5.014, 6.441], [7.495, 2.985, 10.312], [3.322, 4.78, 1.848], [2.081, 8.971, 3.889], [9.285, 5.055, 9.379], [8.702, 3.333, 2.355], [6.991, 1.135, 1.26], [9.716, 6.77, 7.069], [2.895, 0.987, 3.593], [4.743, 10.405, 2.486], [6.686, 9.285, 0.086], [6.307, 4.447, 1.226], [9.488, 0.738, 1.823], [3.871, 2.043, 7.36], [9.608, 8.356, 1.633], [5.402, 8.051, 8.726], [1.276, 0.228, 5.981], [4.551, 2.515, 2.193], [6.701, 2.182, 3.895], [3.041, 4.666, 8.267], [8.298, 8.632, 8.554], [4.882, 10.595, 8.468], [4.486, 2.971, 5.009], [2.828, 5.336, 4.746], [1.318, 8.541, 0.949], [9.618, 2.991, 7.482], [7.669, 0.751, 9.204], [1.362, 2.305, 8.365], [2.502, 7.396, 8.836], [6.343, 5.192, 3.791], [1.596, 3.132, 5.62], [10.408, 7.522, 9.566], [4.034, 8.881, 0.181], [10.061, 10.391, 10.473], [8.588, 6.88, 3.95], [0.646, 4.972, 7.446], [3.917, 7.836, 6.339], [2.305, 10.76, 8.936], [4.553, 6.273, 0.203], [1.096, 5.339, 10.338], [6.671, 8.056, 5.559], [5.329, 0.052, 5.261], [3.97, 7.389, 2.954], [2.254, 2.999, 10.733], [4.631, 3.472, 9.87], [10.699, 4.969, 4.212], [9.922, 0.338, 7.963], [7.009, 10.54, 7.069], [9.183, 5.768, 1.407], [7.372, 6.236, 7.168], [9.174, 8.966, 5.417], [1.863, 0.089, 1.389], [7.276, 6.477, 10.009], [6.632, 2.384, 6.838], [10.18, 2.342, 4.611], [8.377, 4.248, 5.231], [7.447, 9.704, 3.083], [6.497, 7.269, 1.78], [0.488, 9.102, 7.584], [1.152, 7.44, 5.745], [4.192, 1.113, 0.081]], "Sn": [[0.103, 6.861, 0.667], [0.139, 3.846, 9.115], [7.972, 4.814, 0.102], [2.922, 7.359, 4.714], [6.719, 9.789, 8.925], [3.313, 3.896, 6.436], [3.23, 1.896, 9.262], [3.488, 9.111, 9.068], [0.383, 9.3, 5.302], [1.172, 1.494, 4.388], [8.795, 5.012, 3.347], [8.37, 1.392, 7.263], [5.098, 5.754, 2.257], [1.708, 4.758, 3.13], [5.726, 2.587, 0.508], [2.734, 1.881, 1.539], [0.812, 7.06, 7.77], [0.001, 10.018, 1.565], [6.359, 3.797, 5.28], [5.553, 6.943, 6.93], [10.427, 3.957, 5.921], [7.254, 9.908, 5.148], [4.844, 1.331, 3.8]], "Zr": [[3.19, 4.971, 10.241], [8.846, 1.375, 10.773], [3.085, 9.143, 1.944], [8.65, 1.645, 3.415]]}}, "structure_relaxed_by_dft": {"cubic_cell_side_angstrom": 10.788, "positions_angstrom": {"Ga": [[8.57, 6.667, 8.614], [5.317, 0.938, 6.931], [8.048, 7.953, 2.52], [8.428, 7.217, 5.805], [0.936, 0.562, 7.776], [9.951, 9.373, 8.906], [6.318, 10.248, 1.602], [5.877, 7.516, 10.723]], "O": [[10.198, 2.701, 10.514], [1.044, 6.394, 2.34], [8.421, 0.734, 5.29], [1.324, 2.83, 2.694], [0.041, 10.578, 3.659], [5.086, 5.02, 6.422], [7.485, 2.983, 10.279], [3.313, 4.77, 1.857], [2.077, 8.973, 3.884], [9.277, 5.04, 9.365], [8.701, 3.315, 2.357], [6.99, 1.147, 1.263], [9.712, 6.745, 7.058], [2.891, 0.992, 3.591], [4.736, 10.391, 2.486], [6.699, 9.276, 0.084], [6.309, 4.443, 1.229], [9.471, 0.727, 1.809], [3.863, 2.046, 7.355], [9.605, 8.35, 1.623], [5.392, 8.037, 8.716], [1.275, 0.23, 5.971], [4.552, 2.514, 2.187], [6.702, 2.174, 3.904], [3.034, 4.681, 8.246], [8.284, 8.617, 8.529], [4.867, 10.582, 8.467], [4.481, 2.963, 5.007], [2.815, 5.331, 4.744], [1.325, 8.536, 0.932], [9.616, 2.984, 7.476], [7.649, 0.749, 9.198], [1.362, 2.305, 8.362], [2.504, 7.383, 8.84], [6.346, 5.174, 3.783], [1.591, 3.125, 5.615], [10.4, 7.51, 9.554], [4.046, 8.868, 0.18], [10.059, 10.385, 10.454], [8.584, 6.872, 3.941], [0.653, 4.961, 7.431], [3.909, 7.84, 6.337], [2.295, 10.749, 8.942], [4.542, 6.262, 0.215], [1.094, 5.332, 10.338], [6.651, 8.042, 5.542], [5.321, 0.05, 5.25], [3.969, 7.382, 2.962], [2.252, 2.999, 10.721], [4.628, 3.476, 9.855], [10.684, 4.964, 4.198], [9.902, 0.327, 7.943], [6.991, 10.524, 7.062], [9.183, 5.757, 1.404], [7.359, 6.219, 7.162], [9.164, 8.955, 5.412], [1.863, 0.092, 1.382], [7.261, 6.461, 10.005], [6.622, 2.388, 6.841], [10.16, 2.34, 4.616], [8.37, 4.267, 5.241], [7.449, 9.709, 3.082], [6.485, 7.267, 1.789], [0.501, 9.085, 7.568], [1.147, 7.426, 5.727], [4.199, 1.108, 0.074]], "Sn": [[0.104, 6.859, 0.669], [0.147, 3.843, 9.111], [7.972, 4.802, 0.1], [2.914, 7.356, 4.711], [6.709, 9.772, 8.912], [3.304, 3.895, 6.425], [3.23, 1.893, 9.254], [3.478, 9.102, 9.063], [0.38, 9.294, 5.29], [1.166, 1.497, 4.382], [8.777, 5.002, 3.341], [8.357, 1.399, 7.266], [5.092, 5.746, 2.261], [1.699, 4.754, 3.125], [5.723, 2.592, 0.501], [2.733, 1.881, 1.539], [0.818, 7.042, 7.759], [0.004, 10.01, 1.554], [6.357, 3.794, 5.286], [5.548, 6.94, 6.922], [10.413, 3.959, 5.916], [7.248, 9.891, 5.149], [4.84, 1.335, 3.795]], "Zr": [[3.189, 4.973, 10.224], [8.836, 1.378, 10.76], [3.084, 9.137, 1.944], [8.642, 1.62, 3.415]]}}, "run_times": ["r²SCAN response to a field in our DFT code, 4 runs (101 atoms): 28 to 33 s each on one H100."]}